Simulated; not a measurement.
{"formula": "Mg2TaN3", "space_group": "Cmc2_1", "property": "second-order optical susceptibility", "method": {"name": "r²SCAN perturbation theory to third order, for the electrons at low frequency with the ions held", "program": "The DFT code, with our own scripts for the figures over directions", "known_error": "In our tests on 17 crystals with gaps over 1.5 eV in r²SCAN, a main entry was typically 15% from the one measured with infrared light and at worst 3 times it, in NaNO₂, and small entries were far rougher."}, "notes": ["The response has local fields but no excitons, and keeps r²SCAN's own gap, which is about 3.6 eV on its k-mesh, though a mesh can miss the band edges.", "d is half of χ⁽²⁾, in Voigt's notation with x, y and z along a, b and c. Symmetry, and Kleinman's at low frequency, gives the entries that aren't listed, and all change sign in the inverted crystal.", "A powder's d is Kurtz and Perry's root mean square over orientations, which ignores phase matching. The largest d is a size, without its sign.", "The values leave out spin–orbit coupling.", "The remaining notes are on the crystal's structure and ground state.", "The gap in r²SCAN is typically 20 to 30% too narrow, by our tests."], "structure": {"cell": {"a": 10.123, "b": 5.94, "c": 5.259}, "sites": [["Mg", "8b", 0.1696, 0.1612, 0], ["Ta", "4a", 0, 0.3321, 0.4995], ["N", "4a", 0, 0.3498, 0.876], ["N", "8b", 0.1557, 0.176, 0.3994]], "relaxed_in": "r²SCAN", "starting_structure": "a calculated one from the Materials Project"}, "values": {"powder_d_pm_per_V": 4.0, "largest_d_with_pump_and_harmonic_polarised_alike_pm_per_V": 8.37, "light_polarised_for_that_d": "along c", "d_pm_per_V": {"d33": 8.37, "d32": -3.59, "d31": -2.81}, "refractive_indices_for_light_polarised": {"along a": 2.208, "along b": 2.17, "along c": 2.253}, "miller_ratio_pm_per_V": 0.068}, "ground_state": {"method": "r²SCAN", "program": "dft", "energy_above_hull_meV_per_atom": 53, "magnetic_order": "none"}, "notes_on_the_results": {"notes": ["Miller's ratio is the powder's d over the cube of the mean linear susceptibility. The run bounds its own numerical error at 0.02 pm/V in an entry of d.", "The remaining notes are on the crystal's structure and ground state.", "The crystal lies 53 meV per atom above another structure of this formula, one built by analogy with a form of Mg₂NbN₃, in space group C2/m."]}, "run_times": {"this_property": ["r²SCAN DFPT Raman tensors and χ⁽²⁾ with their ground state (12 atoms, 3×3×3 k-mesh, 80-point k-mesh for the density and further k-points of its own for the field's response): 34 s on 16 vCPUs (Intel Xeon)."]}}